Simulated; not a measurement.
{"formula": "Cu3TaTe3Se", "space_group": "R3m", "property": "surface energy and band edges", "of": {"face": "(1 1 -2 0)", "termination": "Te, with half a plane of Cu at 0.14 Å and CuTaTeSe at 2.16 Å beneath it as cut"}, "method": {"name": "r²SCAN+rVV10 on a slab, with HSE06 for the band edges that are marked so", "program": "dft", "known_error": "In our tests on ten faces, ionisation energies were on average 0.4 eV off in HSE06 and 0.8 in r²SCAN, and up to 1.1 and 1.7 too low (MgO), and seven faces' affinities 0.3 and 0.4 eV off on average, and up to 0.9 and 1.2; the surface energy is untested."}, "notes": ["The cut isn't flat, but goes round some atoms.", "The cut breaks 8.3 Cu–Te (2.58 Å) bonds per nm², besides 4.1 Cu–Ta (2.94 Å) contacts, for the two new faces together.", "The slab is bare and stoichiometric. A learned potential (PET-OMat) chose its cut and starting positions, from which r²SCAN+rVV10 relaxed it, with its middle held. A reconstruction may have been missed.", "The values leave out spin–orbit coupling.", "The remaining notes are on the crystal's structure and ground state.", "r²SCAN+rVV10 puts Cu's and Ag's filled d levels too high, so such a compound's gap is typically 0.6 to 1.1 eV too narrow, and can close."], "values": {"surface_energy_J_per_m2": 0.72, "ionisation_energy_eV": 4.58, "electron_affinity_eV": 3.37, "ionisation_energy_hse06_eV": 4.83, "electron_affinity_hse06_eV": 3.14, "gap_at_face_eV": 1.22, "tensile_surface_stress_averaged_over_directions_N_per_m": 0.2, "outer_atoms_move_out_from_slab_middle_A": {"Te": 0.01}}, "structure": {"cell": {"a": 8.21, "c": 10.213}, "sites": [["Cu", "9b", 0.1645, 0.8355, 0], ["Ta", "3a", 0, 0, 0.1674], ["Te", "9b", 0.1757, 0.8243, 0.2537], ["Se", "3a", 0, 0, 0.9283]], "relaxed_in": "r²SCAN+rVV10", "starting_structure": "a guess, made by putting other elements into another crystal's structure, and relaxing or resizing it with learned potentials", "slab": {"atoms": 40, "thickness_A": 20.5, "surface_cell": {"a": 5.84, "b": 8.3, "gamma": 89.2}}}, "ground_state": {"method": "r²SCAN+rVV10", "program": "dft", "energy_above_hull_meV_per_atom": 2, "magnetic_order": "none"}, "notes_on_the_results": {"notes": ["Another cut of this face gives 0.69 J/m²."]}, "run_times": {"this_property": ["The learned potential PET-OMat, first guess at the structure, which DFT may not use (8 atoms): 11 s on 4 vCPUs (AMD EPYC).", "The learned potential PET-OMat, screening and relaxations of candidate slabs, 4 runs (at most 128 atoms): from 42 s (1 face) to 2.4 min (12 faces) on 16 vCPUs, summing to 5.5 min.", "r²SCAN+rVV10 single point, 19 runs: from 20 s (24 atoms, 12 k-points, cell with vacuum) to 2.3 min (40 atoms, 70 k-points, cell with vacuum) on 16 vCPUs (AMD EPYC), summing to 16 min.", "r²SCAN+rVV10 single point, 8 runs: from 15 s (8 atoms, 80 k-points) to 46 s (32 atoms, 9 k-points, cell with vacuum) on 4 vCPUs (AMD EPYC), summing to 3.4 min.", "r²SCAN+rVV10 relaxation in a fixed cell, 9 runs (cell with vacuum): from 17 s (32 atoms, 4 k-points, 5 steps) to 69 s (64 atoms, 4 k-points, 5 steps) on 16 vCPUs (AMD EPYC), summing to 5.5 min.", "r²SCAN+rVV10 single point with band energies, 4 runs (cell with vacuum): from 1.8 min (40 atoms, 12 k-points, bands at 29 k-points) to 1.9 min (64 atoms, 9 k-points, bands at 16 k-points) on 16 vCPUs (AMD EPYC), summing to 7.3 min.", "r²SCAN+rVV10 single point with band energies, 2 runs (8 atoms, bands at 1 k-point): 8 s (32 k-points) and 10 s (108 k-points) on 4 vCPUs (AMD EPYC).", "HSE06 single point with band energies (8 atoms, 108 k-points, bands at 3 k-points): 84 s on 16 vCPUs (AMD EPYC).", "HSE06 single point, 4 runs (cell with vacuum): from 65 s (24 atoms, 6 k-points) to 2.9 min (32 atoms, 9 k-points) on 16 vCPUs (AMD EPYC), summing to 7.7 min.", "Together these used 12 vCPU-hours.", "These runs were for 6 cuts of its faces together."]}}